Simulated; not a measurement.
{"formula": "Si2ON2", "space_group": "Cmc2_1", "property": "point defect", "of": {"defect": "V on Si's site"}, "method": {"name": "r²SCAN supercell at one k-point, searched from several starting structures in PBEsol, corrected for its size, and set against HSE06's band edges, with the energies of the states that are stable or nearly so from a larger supercell of 160 atoms", "program": "VASP 6.6.1, with our DFT code for the band edges and the permittivity, and pydefect 0.10.1 for the correction", "known_error": "Twenty-nine levels of Ti to Cu, nearly all in tetrahedral semiconductors, were 0.2 eV from measured ones on average, but both in gaps of over 3.5 eV were 0.8 too high; formation energies were 0.5 eV off for Schottky and Frenkel pairs, nearly all in halides, and a like calculation of neutral oxygen vacancies was 0.8 eV off; those tests had no larger supercell. This method failed a later check on 3d metals on a host atom's site, though it would have passed without the cases in Ge. It missed 8 of 35 measured levels, and we allowed at most a fifth. With each missed one put at a band edge, it was off by 19% of the gap on average, and a guess of mid-gap by 23%. That leaves out 10 more, which it hadn't been run for. Of the 19 in hosts other than Ge it missed 1, and was off by 10%, against that guess's 24%."}, "notes": ["Charges from +1 to −3 were calculated, in a supercell of 80 atoms whose images lie 10.5 Å apart. There, at one mean-value k-point, away from Γ, VASP relaxed 39 defect structures with PBEsol, and then, with r²SCAN, the best at each charge that the defect held. A relaxation stops, often at its first step in the second functional, once it is predicted to gain under 4 meV more in the first or 8 meV in the second, and that gain is counted. One that runs out of steps may have up to 50 meV left. The size correction (after Kumagai and Oba) uses a static permittivity of 5.3 to 6.4 by axis.", "The remaining notes are on the crystal's structure and ground state.", "The gap in r²SCAN is typically 20 to 30% too narrow, by our tests."], "caution": "Some of these results are doubtful; see the notes after them.", "structure": {"cell": {"a": 8.885, "b": 5.501, "c": 4.856}, "sites": [["Si", "8b", 0.1768, 0.1506, 0], ["O", "4a", 0, 0.2108, 0.0513], ["N", "8b", 0.2183, 0.1241, 0.6552]], "relaxed_in": "r²SCAN", "starting_structure": "a measured one from the Crystallography Open Database"}, "values": {"host_band_gap_eV": 6.61, "stable_charges": [1, 0, -1, -2], "transition_levels": [{"charges": "+1/0", "above_valence_band_eV": 2.07, "below_conduction_band_eV": 4.54}, {"charges": "0/-1", "above_valence_band_eV": 3.63, "below_conduction_band_eV": 2.98}, {"charges": "-1/-2", "above_valence_band_eV": 6.42, "below_conduction_band_eV": 0.18}], "formation_energy_with_fermi_level_at_valence_band_top_eV": {"+1": -0.1, "0": 1.97, "-1": 5.6, "-2": 12.03, "-3": 19.11}, "formation_energy_with_fermi_level_in_mid_gap_eV": 1.97, "growth_for_these_energies": {"favours_the_defect": "most", "chemical_potentials_from_elements_at_0_K_eV": {"V": -1.68, "Si": -1.71}, "in_equilibrium_with": ["N₂ gas at 1000 K and 1 bar", "solid SiO₂ from the Materials Project", "solid VN from the Materials Project"]}, "unpaired_electrons": {"+1": 0, "0": 1, "-1": 2, "-2": 3}, "capture_of_a_carrier": {"charge_before": -1, "captures": "hole", "zero_phonon_line_eV": 3.63, "relaxation_energy_eV": 0.86, "mean_phonon_energy_meV": 105, "huang_rhys_factor": 8.2, "classical_barrier_to_nonradiative_capture_eV": 2.21, "emission_peak_if_radiative_eV": 2.77, "emission_width_at_300_K_eV": 0.72}}, "ground_state": {"method": "r²SCAN", "program": "our DFT code", "energy_above_hull_meV_per_atom": 0, "magnetic_order": "none"}, "notes_on_the_results": {"notes": ["Aligned by the mean electrostatic potential, HSE06's valence-band top lies 0.71 eV below r²SCAN's, and its conduction-band bottom 0.27 eV above r²SCAN's, whose gap is 5.63 eV with the supercell's settings. Unless it is said below, a deep level stays put while those edges move, so its depth changes by that edge's shift.", "With r²SCAN, VASP also relaxed the states that are stable or nearly so in a larger supercell, of 160 atoms whose images lie 13.2 Å apart, and corrected them likewise. That changed their energies by −0.02 eV at +1, −0.03 eV at 0, −0.08 eV at −1 and −0.13 eV at −2. The results include those changes, while the structures, the relaxation that follows a capture and any other state's energy are the first cell's. Counting from the valence-band top, the first cell alone gave (+1/0) at 2.08 eV; (0/−1) at 3.68 eV; (−1/−2) at 6.47 eV.", "At a charge of +1, it has 1 O at 1.72 Å and 3 N at 1.78 Å, where Si had 1 O at 1.62 Å and 3 N at 1.72 Å. At a charge of 0, with one unpaired electron and 91% of the atoms' spin on one V, it has 1 O at 1.77 Å and 3 N at 1.86 Å, where Si had 1 O at 1.62 Å and 3 N at 1.72 Å. At a charge of −1, with two unpaired electrons and 96% of the atoms' spin on one V, it has 1 O at 1.83 Å and 3 N at 1.93 to 1.96 Å, where Si had 1 O at 1.62 Å and 3 N at 1.72 Å. At a charge of −2, with three unpaired electrons and 93% of the atoms' spin on one V, it has 1 O at 1.89 Å and 3 N at 1.98 to 2.07 Å, where Si had 1 O at 1.62 Å and 3 N at 1.72 Å, and lies 0.4 Å off the site, and one O atom has moved 0.8 Å away from the defect's site.", "At a charge of −1 the defect can capture a hole from the valence-band top, which frees 3.63 eV. The atoms then move, by 1.5 amu^½ Å in mass-weighted distance, and give 0.86 eV to phonons, so the emission peaks at 2.77 eV. Of that relaxation, 0.29 eV is the correction for the cell's size, mostly for the ions' polarisation beyond it. The motion and its forces are only those within the cell. By the forces that set off that motion, the phonons' mean energy is 105 meV, and so the Huang–Rhys factor is 8.2. That makes the band 0.71 eV wide at half its height in the cold, and 0.72 eV at 300 K. The two states' parabolas cross 2.2 eV up, which is the classical barrier to capture without light. Any error in HSE06's gap passes into these energies. Stiff modes rule the phonons' mean energy, so the Huang–Rhys factor is a lower bound. This isn't the light of a transition within V's own d or f shells, which wasn't calculated. The hole is taken from its band's edge, though by this method it first traps itself in this crystal, by 0.26 eV, which would lower the zero-phonon line by as much. In our tests in GaN, this method's emission peaks were 0.15 to 0.9 eV too low.", "Where V has a partly filled d or f shell, its levels are less sure, since r²SCAN misplaces such a shell. That near the conduction-band bottom, and at so high a charge, (−1/−2) may not lie in the gap at all, given the error of the correction for the cell's size.", "N₂ and O₂ are taken as no richer than at 1000 K and 1 bar, and all else is at 0 K. With the Fermi level less than 0.10 eV above the valence-band top, or less than 1.00 eV below the conduction-band bottom, its energy is below zero, so it would form until it had pushed the Fermi level back.", "At a charge of −3, where it isn't stable, the last carriers may be the band's own, which only so small a cell holds near the defect. The size correction reaches 3.0 eV in the first supercell, so the energy at a charge of −3 is less sure. The level (−1/−2) lies inside r²SCAN's own conduction band, and would leave the gap if it moved with that edge to HSE06's. By this method, the last electron at a charge of −2 is bound hardly more deeply, if at all, than one that traps itself in the perfect crystal, which gains perhaps 0.17 eV with its self-interaction avoided. So it may belong or pass to the host, and that charge may not be stable. Only the nearest neighbours are listed, so longer bonds may be left out. HSE06 often makes so wide a gap too narrow, by a few tenths of an eV or, in the widest, by over 2 eV, so levels may lie further from one edge or both than is given, and one just inside the true gap may be missed. The edges' error also passes into the formation energies of charged states, and of those with a shallow or localised carrier.", "The functionals r²SCAN, HSE06 and DD-RSH-CAM agree that this defect can turn positive (a donor level) or negative (an acceptor level), and that it is stable at a charge of +1, 0, −1 and −2. A level counts here however deep it is, and needn't dope the crystal. Of the levels that can be compared, (+1/0) differs most: r²SCAN, HSE06 and DD-RSH-CAM put it 31%, 24% and 19% of the way up their gaps, and differ by 12% of the gap. These results aren't independent: each hybrid starts from r²SCAN's structures and spins and tries no other charge, and r²SCAN takes HSE06's band edges.", "Across a series of dopants on Si's site in this crystal, r²SCAN, HSE06 and DD-RSH-CAM mostly agree on the trend of the levels that all three give as values. Among 9 dopants, 36 pairs of those levels have the same charges and lie at least 5% of the gap apart in some functional, and all three put 34 of these pairs in the same order. That leaves out any level that one of them doesn't settle, on which they may agree less. On whether a dopant can turn positive, negative, both or neither anywhere in the gap, they agree for 6 of the 7 whose stable charges all three give."]}, "run_times": {"this_property": ["Our DFT code, r²SCAN single point (10 atoms, 72 k-points): 4 s on 4 vCPUs (AMD EPYC).", "Our DFT code, HSE06 single point with band energies (10 atoms, 60 k-points, bands at 2 k-points): 28 s on 16 vCPUs (AMD EPYC).", "Our DFT code, r²SCAN single point with band energies (10 atoms, 180 k-points, bands at 4 k-points): 5 s on 4 vCPUs (AMD EPYC).", "Our DFT code, r²SCAN DFPT Γ-point phonons, permittivity and Born charges with their ground state (10 atoms, 72 k-points, further k-points of its own for the field's response): 14 s on 16 vCPUs (AMD EPYC).", "pydefect, finite-size charge corrections, 46 runs: 1 to 5 s each on 4 vCPUs (AMD EPYC), summing to 1.8 min.", "Its runs, timed or not, include those on the perfect crystal, and any on an element, but not those behind its hull of competing phases."]}}